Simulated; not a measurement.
{"formula": "MgRuZn6", "space_group": "C2/m", "property": "electric field gradients and quadrupole couplings", "method": {"name": "r²SCAN", "program": "dft", "known_error": "In our tests on 74 crystals, 83 quadrupole couplings of various elements lay typically 10% from the measured ones, and within 25% four times in five, though small ones can be far off."}, "notes": ["The gradients are for atoms at rest. Vzz is the tensor's principal value of largest size. A coupling is the size of eQVzz/h, for the isotope's tabulated quadrupole moment Q (Stone, IAEA, INDC(NDS)-0833, 2021). A site's number counts its element's sites in the structure's order."], "caution": "Some of these results are doubtful; see the notes after them.", "structure": {"cell": {"a": 5.324, "b": 8.552, "c": 5.062, "beta": 97.49}, "sites": [["Mg", "2a", 0, 0, 0], ["Ru", "2b", 0, 0.5, 0], ["Zn", "4i", 0.2607, 0, 0.5154], ["Zn", "8j", 0.1765, 0.2548, 0.7507]], "relaxed_in": "r²SCAN", "starting_structure": "a calculated one from the Alexandria database"}, "values": {"sites": {"Mg": {"Vzz_1e21_V_per_m2": -2.76, "asymmetry": 0.17, "isotope": "25Mg", "quadrupole_coupling_size_MHz": 13.3, "highest_NQR_line_MHz": 3.96}, "Ru": {"Vzz_1e21_V_per_m2": -3.16, "asymmetry": 0.26, "isotope": "101Ru", "quadrupole_coupling_size_MHz": 35.2, "highest_NQR_line_MHz": 10.4}, "Zn1": {"Vzz_1e21_V_per_m2": -5.26, "asymmetry": 0.52, "Vzz_axis": "at 58° to its shortest bond (to Zn)", "isotope": "67Zn", "quadrupole_coupling_size_MHz": 15.5, "highest_NQR_line_MHz": 4.44}, "Zn2": {"Vzz_1e21_V_per_m2": -5.16, "asymmetry": 0.6, "Vzz_axis": "at 60° to its shortest bond (to Zn)", "isotope": "67Zn", "quadrupole_coupling_size_MHz": 15.2, "highest_NQR_line_MHz": 4.3}}}, "ground_state": {"method": "r²SCAN", "program": "dft", "energy_above_hull_meV_per_atom": 79, "magnetic_order": "none"}, "notes_on_the_results": {"notes": ["At Mg and Ru, a coarser mesh of k-points may change the gradient by up to a quarter, or by 0.04 × 10²¹ V/m² where it is small."]}, "run_times": {"this_property": ["r²SCAN single point with electric field gradients, 2 runs (8 atoms): 23 s (1,800 k-points) and 43 s (3,456 k-points) on 16 vCPUs (AMD EPYC)."]}}